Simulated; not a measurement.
{"formula": "Cu2CdSiSe3S", "space_group": "Cm", "property": "point defect", "of": {"defect": "interstitial H"}, "method": {"name": "r²SCAN supercell at one k-point, searched from several starting structures in PBEsol, corrected for its size, and set against HSE06's band edges", "program": "VASP 6.6.1, with our DFT code for the band edges and the permittivity, and pydefect 0.10.1 for the correction", "known_error": "Hydrogen's levels were 0.07 eV from measured ones on average in eight semiconductors; formation energies were 0.5 eV off for Schottky and Frenkel pairs, nearly all in halides, and a like calculation of neutral oxygen vacancies was 0.8 eV off."}, "notes": ["Charges from +1 to −1 were calculated, in a supercell of 48 atoms whose images lie 10.4 Å apart. There, at one mean-value k-point, away from Γ, VASP relaxed twelve defect structures with PBEsol, and then, with r²SCAN, the best at each charge that the defect held. A relaxation stops, often at its first step in the second functional, once it is predicted to gain under 4 meV more in the first or 8 meV in the second, and that gain is counted. One that runs out of steps may have up to 50 meV left. The size correction (after Kumagai and Oba) uses a static permittivity of 10.1 to 11.2 by axis.", "H₂ is taken as no richer than at 1000 K and 1 bar, and all else is at 0 K. Steam and hydrogen's other gaseous compounds are counted only as solids at 0 K, so in a crystal that hydrogen reduces easily the true formation energy is higher.", "Only its likeliest places were calculated, so a lower one may have been missed. Only the nearest neighbours are listed, so longer bonds may be left out.", "The remaining notes are on the crystal's structure and ground state.", "r²SCAN puts Cu's and Ag's filled d levels too high, so such a compound's gap is typically 0.6 to 1.1 eV too narrow, and can close."], "values": {"host_band_gap_eV": 1.67, "stable_charges": [1, -1], "transition_levels": [{"charges": "+1/-1", "above_valence_band_eV": 0.94, "below_conduction_band_eV": 0.73}], "formation_energy_with_fermi_level_at_valence_band_top_eV": {"+1": 0.99, "-1": 2.88}, "formation_energy_with_fermi_level_in_mid_gap_eV": 1.83, "growth_for_these_energies": {"favours_the_defect": "most", "chemical_potentials_from_elements_at_0_K_eV": {"H": -0.71}, "in_equilibrium_with": ["H₂ gas at 1000 K and 1 bar"]}}, "structure": {"cell": {"a": 7.996, "b": 8.022, "c": 6.658, "beta": 126.3}, "sites": [["Cu", "4b", 0, 0.2357, 0], ["Cd", "2a", 0.4883, 0, 0.4791], ["Si", "2a", 0.9994, 0, 0.4806], ["Se", "2a", 0.6423, 0, 0.2172], ["Se", "4b", 0.1274, 0.2235, 0.7484], ["S", "2a", 0.0897, 0, 0.2321]], "relaxed_in": "r²SCAN", "starting_structure": "a calculated one from the Open Quantum Materials Database"}, "ground_state": {"method": "r²SCAN", "program": "our DFT code", "energy_above_hull_meV_per_atom": 7, "magnetic_order": "none"}, "notes_on_the_results": {"notes": ["Aligned by the mean electrostatic potential, HSE06's valence-band top lies 0.62 eV below r²SCAN's, and its conduction-band bottom 0.14 eV above r²SCAN's, whose gap is 0.92 eV with the supercell's settings. Unless it is said below, a deep level stays put while those edges move, so its depth changes by that edge's shift.", "The level (+1/−1) takes more than one electron at once (negative U), and there the charge 0 lies 0.71 eV higher by a hydrogen-like estimate.", "At a charge of +1, it has 1 S at 1.36 Å, and one Cu atom has moved 0.8 Å away from it. At a charge of −1, it has 1 Si at 1.50 Å."]}, "run_times": {"this_property": ["Our DFT code, r²SCAN single point (8 atoms, 60 k-points): 9 s on 4 vCPUs (AMD EPYC).", "Our DFT code, HSE06 single point with band energies (8 atoms, 100 k-points, bands at 2 k-points): 2.0 min on 16 vCPUs (Intel Xeon).", "Our DFT code, r²SCAN single point with band energies (8 atoms, 5×5×5 k-mesh, bands at 4 k-points): 28 s on 4 vCPUs (Intel Xeon).", "Our DFT code, r²SCAN DFPT Γ-point phonons, permittivity and Born charges with their ground state (8 atoms, 128 k-points, 432-point k-mesh for the density and further k-points of its own for the field's response): 2.2 min on 16 vCPUs (AMD EPYC).", "pydefect, finite-size charge corrections, 12 runs: 2 to 4 s each on 4 vCPUs (Intel Xeon), summing to 37 s.", "Its runs, timed or not, include those on the perfect crystal, and any on an element, but not those behind its hull of competing phases."]}}